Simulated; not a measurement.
{"series": "Knocking atoms off bare Ru(10-10), along the normal", "what_changes": "the kicked atoms", "about": "These values are gathered from the members' own records, and the series may have further members that aren't given here. A pair of members is compared in the methods that have both. The methods disagree on it if two put it in opposite orders, each by more than any stated margin, and it's otherwise too close to tell if one is within that margin. Signs are counted likewise. A percentage is null where the mean size is within the margin. Agreement between methods doesn't show that they're right.", "quantities": [{"quantity": "the least kick that takes it off, in eV", "methods_and_checks": ["Molecular dynamics in r²SCAN in VASP, on few k-points, with each threshold found to within 3%. Where surfaces are compared, each has one site, chosen for its few bonds to the host, and beside a foreign atom if any is. It needn't be the easiest site. A group's atoms all get the same velocity, and the threshold for a recoil of just one of them could be quite different. A sample was searched again in other functionals. Three thresholds in r²SCAN were checked against electron-beam damage. A threshold's largest part is the energy to free an atom, which was checked by 24 elements' cohesive energies, without zero-point or spin–orbit terms. In r²SCAN those are a mean of 0.36 eV (6%) off, and the differences between elements 0.51 eV (25%), of which 94% have the right sign. The three thresholds meet the marks that were set beforehand, but those differences miss theirs, of 20%, so a comparison between elemental solids is rough."], "members": [{"member": "Ru from atom 48, with 10 bonds to Ru", "note": "Its own record lists doubts.", "r²SCAN": 8.65}, {"member": "Ru from atom 56, with 8 bonds to Ru", "note": "Its own record lists doubts.", "r²SCAN": 7.97}]}, {"quantity": "the frozen removal energy, in eV", "methods_and_checks": ["In VASP, on few k-points. The energy to take the kicked atoms far away with every atom frozen, theirs and the slab's, as single points on the r²SCAN structure. The slab and the free atoms are each neutral, and each the lowest that a few starting spins led to. The other methods start from r²SCAN's electronic states, and only rVV10 has long-range dispersion. Nothing relaxes, so it's more than a desorption energy. It can't be measured."], "members": [{"member": "Ru from atom 48, with 10 bonds to Ru", "note": "Its own record lists doubts.", "r²SCAN": 8.18, "r²SCAN+rVV10": 8.62, "PBEsol": 9.93, "RPBE": 7.5}, {"member": "Ru from atom 56, with 8 bonds to Ru", "note": "Its own record lists doubts.", "r²SCAN": 7.68, "r²SCAN+rVV10": 8.08, "PBEsol": 9.28, "RPBE": 7.13}], "agreement": {"margin": 0.1, "all methods": {"on_each_member's_sign": {"agree": 2, "disagree": 0}, "on_each_pair's_order": {"agree": 1, "disagree": 0}}, "r²SCAN+rVV10 against r²SCAN": {"on_each_member's_sign": {"agree": 2, "disagree": 0}, "on_each_pair's_order": {"agree": 1, "disagree": 0}, "mean_difference": 0.42, "mean_absolute_difference_as_percent_of_the_mean_size": 5.3, "mean_absolute_difference_in_changes_between_members_as_percent_of_their_mean_size": 8.0}, "PBEsol against r²SCAN": {"on_each_member's_sign": {"agree": 2, "disagree": 0}, "on_each_pair's_order": {"agree": 1, "disagree": 0}, "mean_difference": 1.67, "mean_absolute_difference_as_percent_of_the_mean_size": 21.1, "mean_absolute_difference_in_changes_between_members_as_percent_of_their_mean_size": 30.0}, "RPBE against r²SCAN": {"on_each_member's_sign": {"agree": 2, "disagree": 0}, "on_each_pair's_order": {"agree": 1, "disagree": 0}, "mean_difference": -0.615, "mean_absolute_difference_as_percent_of_the_mean_size": 7.8, "mean_absolute_difference_in_changes_between_members_as_percent_of_their_mean_size": 26.0}}}]}